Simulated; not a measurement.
{"fragment": "N2O", "formula": "N2O", "face": "W(110)", "about": "Part of a network of reactions for the thermal atomic layer deposition of W on itself. The slab was cut from the crystal at rev-vdW-DF2's lattice (a = 3.172 Å), and is 6.7 Å thick, with its lowest 50% of atoms held. In rev-vdW-DF2's tests of this slab with Cl, CO and an adatom, a finer k-mesh than the energies' moved an energy of adsorption by up to 0.04 eV (2.1%), a wider cell (where the site was the same) by 0.010 eV (0.5%), and more held layers by 0.02 eV (0.8%), where the percentages are of those energies' mean size.", "method": "Plane-wave PAW DFT. rev-vdW-DF2 made the structures and vibrations, from starts that learned potentials proposed, and r²SCAN+rVV10, optB88-vdW and RPBE are single points on those structures. optB88-vdW is close kin to rev-vdW-DF2, so their agreement shows little, and RPBE has no dispersion, so it binds large fragments too weakly. A star marks what is adsorbed. Each fragment is alone in its cell on a clean face, where a film that grows is crowded and rough. Energies are electronic, with no zero-point energy unless they say so. The slab is W64, with its lowest 32 atoms held, in a cell of 1.14 nm² by 25 Å, with a dipole correction. Its k-mesh is 3×3 for structures and 3×3 for energies, which are extrapolated from a Gaussian smearing of 0.2 eV. Each energy had a search for lower electronic states. rev-vdW-DF2's also tested for a magnet, and the other methods have spin only where it found one. Free molecules and solids were relaxed in rev-vdW-DF2 too, in cells and meshes of their own, and each method has one cutoff for them and the slab. Atoms count as bonded within 1.22 times the sum of their covalent radii plus 0.1 Å, and hollows of different stacking aren't told apart. Wavenumbers are with the slab held still, so by the reduced mass the stretch of a bond to one of its atoms is too low, by up to about half where that atom is much the lighter.", "search": "The learned potential PET-MAD relaxed 112 starts, which were made by bringing the free molecule down onto the face, and as that could put its centre on the slab, 48 more that were docked. It then tried 64 changes to the lowest. Another learned potential relaxed 144 more starts. DFT relaxed 3 of the proposed structures.", "known_errors": ["Against 9 binding energies of H, O and small molecules on Ru, Rh and Ir, derived from measurements, the mean absolute error was 0.33 eV (29% of the mean size) in rev-vdW-DF2, 0.49 (43%) in r²SCAN+rVV10, 0.33 (29%) in optB88-vdW and 0.29 (25%) in RPBE. In rev-vdW-DF2, all of them were too strong. RPBE's error is mostly that of NH₃ and two alkanes, which it binds too weakly or not at all. In rev-vdW-DF2, 7 differences between them of over 0.2 eV (0.61 on average) were 25% off, and 100% had the right sign. So rev-vdW-DF2 missed our pass mark (0.2 eV and 25%, with differences under 50% off and 85% right in sign). Trends between faces are barely tested. No measured case had a halogen, a precursor or a large ligand, or was on Mo or a compound.", "A random 75 early fragments were searched again, about three times as hard and from another seed. In rev-vdW-DF2 that found a state over 0.1 eV lower (3% of a mean formation energy) in 6 of them, by at most 0.8 eV. The larger ones among them had had about 50 to 65 starts on PET-MAD, where later ones have 112."], "first_starts_that_became_something_else_on_PET-MAD": {"N2* + O*": 1}, "adsorption_energy_eV": {"reaction": "N2O(g) → N2O*", "rev-vdW-DF2": -0.71, "r²SCAN+rVV10": -0.77, "optB88-vdW": -0.72, "RPBE": -0.27, "range": "0.50 eV, 81% of their mean size (0.06 eV without RPBE)", "signs": "agree"}, "formation_energy_eV": {"reaction": "2 NH3(g) + H2O(g) → N2O* + 4 H2(g)", "rev-vdW-DF2": 3.67, "r²SCAN+rVV10": 4.11, "optB88-vdW": 3.58, "RPBE": 4.1, "range": "0.53 eV, 14% of their mean size (0.53 eV without RPBE)", "signs": "agree"}, "desorption": {"about": "Whole, by detailed balance with an ideal gas, assuming that every collision sticks with no barrier, on 15 sites a nm². It may react sooner. The adsorbate's atoms vibrate harmonically on a rigid slab, with imaginary modes and those under 50 cm⁻¹ raised to that, which understates the entropy of what is loosely bound.", "°C": [200, 300, 400], "rev-vdW-DF2_zero_point_change_on_adsorbing_eV": 0.01, "free_energy_of_adsorption_at_10_Pa_eV": {"rev-vdW-DF2": [0.37, 0.59, 0.8], "r²SCAN+rVV10": [0.31, 0.53, 0.74], "optB88-vdW": [0.37, 0.59, 0.8], "RPBE": [0.82, 1.03, 1.25]}, "log10_rate_constant_per_s": {"rev-vdW-DF2": [8.0, 9.2, 10.0], "r²SCAN+rVV10": [7.4, 8.7, 9.6], "optB88-vdW": [8.0, 9.2, 10.0], "RPBE": [12.8, 13.1, 13.4], "range": [5.4, 4.4, 3.8], "range_without_RPBE": [0.6, 0.5, 0.4]}}, "in_rev-vdW-DF2": {"bonded": "N to 1 W", "bonds_to_the_slab_Å": {"N1–W(s)": [2.1]}, "own_bonds_Å": {"N1–N2": 1.14, "N2–O3": 1.19}, "bader_charge_e": -0.24, "bader_charges_e": {"N1": -0.2, "N2": 0.27, "O3": -0.31}, "work_function_eV": {"clean": 5.02, "with_it": 4.9}, "d_band_centre_of_the_bonded_atoms_when_clean_eV": 0.0, "largest_move_of_a_slab_atom_Å": 0.1, "wavenumbers_cm-1": "28 35 149 174 236 356 368 1234 2268", "structure_Å": "N1 0.00 0.00 2.20; N2 0.00 0.00 3.34; O3 0.00 -0.01 4.54; W(s) 0.00 0.00 0.10"}, "doubts": ["Some of these results are doubtful; see the notes after them."], "notes_on_the_results": {"doubts": ["In DFT 2 of its 3 starts didn't stay whole, and the lowest of those became N2* + O*, so this minimum may be a high and short-lived one, whose energy is no guide to how strongly the face binds it."]}, "run_times": ["a search for a fragment's poses with the learned potential PET-MAD (67 atoms): 646 s on 16 vCPUs (Intel Xeon).", "relaxations with a learned potential, and not DFT (67 atoms): 20 s on one shared H100.", "rev-vdW-DF2 relaxation of a slab, 4 runs (64 to 67 atoms): 78 to 494 s each on 16 vCPUs (Intel Xeon).", "rev-vdW-DF2 single point on a slab, with a search for lower electronic states, 3 runs (64 to 67 atoms): 122 to 508 s each on 16 vCPUs (AMD EPYC, Intel Xeon).", "r²SCAN+rVV10 single point on a slab, with a search for lower electronic states, 2 runs (64 to 67 atoms): 151 to 172 s each on 16 vCPUs (AMD EPYC).", "optB88-vdW single point on a slab, with a search for lower electronic states, 2 runs (64 to 67 atoms): 45 to 83 s each on 16 vCPUs (AMD EPYC).", "RPBE single point on a slab, with a search for lower electronic states, 2 runs (64 to 67 atoms): 29 to 119 s each on 16 vCPUs (AMD EPYC, Intel Xeon).", "rev-vdW-DF2 force constants of an adsorbate by finite differences in the DFT code (67 atoms): 461 s on 16 vCPUs (AMD EPYC)."]}